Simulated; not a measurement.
{"formula": "Ag2NiMn2S6", "space_group": "C2/m", "property": "effective masses", "method": {"name": "r²SCAN without spin–orbit coupling or phonons, as the bare bands' conductivity masses, averaged over each edge's carriers at 300 K", "program": "The DFT code and BoltzTraP2 26.3.1", "known_error": "We have no test on magnets, whose masses depend strongly on the functional."}, "notes": ["A carrier's mass is the harmonic mean over directions.", "The distance to the next band is the least at one k-point, among the states within 0.1 eV of the edge.", "The moments are held in their order, which a real crystal may have lost at 300 K. Another order, even of nearly the same energy, can halve or double a heavy mass.", "The remaining notes are on the crystal's structure and ground state.", "r²SCAN's large moments can open a gap in a chalcogenide or pnictide of Fe, Co or Ni that is really a metal, as FeSe is, though a real gap may also be over twice as wide.", "r²SCAN can choose the wrong magnetic order, or give one to a crystal that really has none."], "structure": {"cell": {"a": 5.944, "b": 10.318, "c": 7.757, "beta": 113.48}, "sites": [["Ag", "4g", 0, 0.183, 0], ["Ni", "2c", 0, 0, 0.5], ["Mn", "4h", 0, 0.3411, 0.5], ["S", "4i", 0.4374, 0, 0.6836], ["S", "8j", 0.0755, 0.1695, 0.3232]], "relaxed_in": "r²SCAN", "starting_structure": "a calculated one from the Alexandria database"}, "values": {"electron_mass_mₑ": 1.5, "electron_masses_by_direction_mₑ": {"at 2° from a": 0.91, "along b": 1.4, "at 2° from the normal to the ab plane": 6.3}, "electron_density_of_states_mass_mₑ": 4.0, "effective_density_of_conduction_states_at_300_K_per_cm3": 2e+20, "distance_to_the_next_conduction_band_of_its_spin_eV": 0.07, "hole_mass_mₑ": 1.5, "hole_masses_by_direction_mₑ": {"along b": 0.89, "at 4° from a": 1.3, "at 4° from the normal to the ab plane": 15}, "hole_density_of_states_mass_mₑ": 4.1, "effective_density_of_valence_states_at_300_K_per_cm3": 2.1e+20, "distance_to_the_next_valence_band_of_its_spin_eV": 0.03}, "ground_state": {"method": "r²SCAN", "program": "dft", "energy_above_hull_meV_per_atom": 39, "magnetic_order": "antiferromagnetic"}, "notes_on_the_results": {"notes": ["The magnetic cell is twice as large as the crystal's primitive cell. That folds the bands, so the next band can be the same one, brought from another wavevector."]}, "run_times": {"this_property": ["r²SCAN single point with band energies, 7 runs (22 atoms, 96 k-points, spin-polarised): from 26 s (bands at 2 k-points) to 3.1 min (bands at 320 k-points) on 16 vCPUs (AMD EPYC), summing to 11 min.", "BoltzTraP2, band interpolation and Boltzmann transport (22 atoms, 18 bands, 733 irreducible k-points): 35 s on 4 vCPUs (AMD EPYC).", "Together these used 3.1 vCPU-hours."]}}